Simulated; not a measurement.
{"formula": "ZnS", "space_group": "P6_3mc", "property": "self-trapping of a carrier as a small polaron", "of": {"carrier": "electron"}, "method": {"name": "r²SCAN supercell at one k-point, searched from several distortions in PBEsol, with the carrier's self-interaction avoided by taking its energy from an orbital of the distorted, neutral cell and its forces from a run with a twentieth of it", "program": "VASP 6.6.1, with our DFT code for the permittivities", "known_error": "In 34 cases in oxides and halides, of which only three were free holes, it agreed with measurement on whether a carrier traps itself."}, "notes": ["A starting distortion around a single atom was calculated for Zn, and for no other element. A lower state may have been missed, since the starting structures covered three of the four sites of Zn.", "Only a few of the crystal's bonds and sites were distorted, so a trap elsewhere isn't ruled out.", "The remaining notes are on the crystal's structure and ground state.", "The gap in r²SCAN is typically 20 to 30% too narrow, by our tests."], "caution": "Some of these results are doubtful; see the notes after them.", "structure": {"cell": {"a": 3.81, "c": 24.913}, "sites": [["Zn", "2a", 0, 0, 0], ["Zn", "2b", "1/3", "2/3", 0.1249], ["Zn", "2b", "1/3", "2/3", 0.3751], ["Zn", "2b", "1/3", "2/3", 0.75], ["S", "2a", 0, 0, 0.0937], ["S", "2b", "1/3", "2/3", 0.2186], ["S", "2b", "1/3", "2/3", 0.4688], ["S", "2b", "1/3", "2/3", 0.8438]], "relaxed_in": "r²SCAN", "starting_structure": "a measured one from the Crystallography Open Database"}, "values": {"trapping_energy_eV": 0.0}, "ground_state": {"method": "r²SCAN", "program": "our DFT code", "energy_above_hull_meV_per_atom": 0, "magnetic_order": "none"}, "notes_on_the_results": {"notes": ["The supercell has 112 atoms, and its images lie 10.1 Å apart. In that cell, at one mean-value k-point, away from Γ, VASP relaxed four starting distortions with PBEsol, in which none bound the electron, and then the likeliest of them with r²SCAN. In r²SCAN, at that k-point, the undistorted cell's lowest empty orbital is 54% on S and 46% on Zn, counting only what lies within spheres about the atoms, which would miss much of it if it is s-like.", "No self-trapped electron was found. From the likeliest starting structure it spread too far to count as localised in both functionals, even when the forces that it exerts on the atoms were artificially increased. So the trapping energy is given as 0. A large polaron, wider than the cell, isn't ruled out.", "Another form of this crystal is 1 meV per atom lower, so this one may be unstable to a distortion that this supercell can't hold."]}, "run_times": {"this_property": ["Our DFT code, r²SCAN single point (16 atoms, 36 k-points): 8 s on 4 vCPUs (Intel Xeon 6975P-C).", "Our DFT code, r²SCAN DFPT Γ-point phonons, permittivity and Born charges with their ground state (16 atoms, 98 k-points, further k-points of its own for the field's response): 97 s on 16 vCPUs (AMD EPYC).", "pydefect, finite-size charge corrections: 8 s on 4 vCPUs (AMD EPYC)."]}}